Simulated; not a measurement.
{"formula": "V2Co3Pt3", "space_group": "Pmmm", "property": "magnetic moments under pressure", "method": {"name": "r²SCAN, from cells of slightly less and more volume with the shape and atoms relaxed, at 0 K", "program": "dft", "known_error": "In our tests of r²SCAN on three strongly magnetic metals, the net moment's fall with pressure was within 12% of the measured one in two of them, but three times too small in YFe₂, and in 29 crystals whose d ln m/d ln V was 1 or more, another meta-GGA found no magnetic order in half, and typically differed by a factor of two in the rest."}, "notes": ["The values leave out spin–orbit coupling.", "The remaining notes are on the crystal's structure and ground state.", "r²SCAN puts the magnetic metals Cr, Fe and Co too low in energy beside many of their compounds, so one that has been made can seem unstable, most of all where that element is among its competing phases.", "r²SCAN can give a metal moments that are too large, or that the real one lacks, and can choose the wrong order."], "values": {"log_moment_slope_with_log_volume": 1.86, "hydrostatic_bulk_modulus_GPa": 205}, "structure": {"cell": {"a": 3.73, "b": 3.764, "c": 7.468}, "sites": [["V", "2q", 0, 0, 0.2385], ["Co", "1b", 0.5, 0, 0], ["Co", "1e", 0, 0.5, 0], ["Co", "1g", 0, 0.5, 0.5], ["Pt", "1d", 0.5, 0, 0.5], ["Pt", "2t", 0.5, 0.5, 0.2413]], "relaxed_in": "r²SCAN", "starting_structure": "a calculated one from the Alexandria database"}, "ground_state": {"method": "r²SCAN", "program": "dft", "energy_above_hull_meV_per_atom": 59, "magnetic_order": "ferrimagnetic"}, "notes_on_the_results": {"notes": ["With 2% less and more volume (steps of 0.02 in ln V), and the shape and atoms relaxed, in the same magnetic order, the pressure changes by +4.32 and −3.88 GPa, which is a bulk modulus of 205 GPa. Each 1% of volume changes a by 0.32%, b by 0.29% and c by 0.39%.", "The integral of the spin density's size, which is 1.19 μB per atom, changes by −3.78% when squeezed and by +3.64% when stretched, so d ln m/d ln V is 1.86. The net moment changes by 0.000 and +0.005 μB per formula unit."]}, "run_times": {"this_property": ["r²SCAN relaxation in a fixed cell, 8 runs (8 atoms, 900 k-points, spin-polarised): from 42 s (1 step) to 70 s (4 steps) on 16 vCPUs (Intel Xeon), summing to 7.1 min."]}}